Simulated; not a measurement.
{"formula": "VCrIrAl", "space_group": "F-43m", "property": "optical response and colour of a metal", "method": {"name": "r²SCAN", "program": "dft", "known_error": "In our tests on 21 metals, its reflectance near 633 nm missed the measured one by 4 percentage points in the median, but by 19 to 28 in copper, TiN and AuAl₂, and in an earlier test by 38 in VN."}, "notes": ["The spectrum is that of independent particles, without local fields or spin–orbit coupling. The free electrons' damping isn't calculated, but taken as 0.1 eV. The transitions between bands are smeared by 0.1 eV, and their lifetimes, which would smooth peaks and dips, are left out.", "A reflectance is a flat surface's at normal incidence, and the colour is that of its mirror reflection in daylight. They and ε are means over polarisations. The film is free-standing and has that mean ε, and the sunlight is AM1.5G. The sphere is far smaller than the wavelength, and a value for a range is a mean over photon energy. The dip is the lowest clear local minimum from 390 to 750 nm, and its place is only rough.", "These are the figures of the magnetic order that is given, and can change much with that order. The plasma energy and colour can be far off if the moments are false.", "The lowest plasmon is taken as the first energy at which ε₁ rises through zero with an ε₂ under 2, or under 5 if that zero is sharp. The strongest peak of energy loss can lie far higher. Over 8 eV ε₁ often grazes zero, so the plasmon can be many eV wide, and another zero could have counted. Its energy hasn't been tested against measurement.", "The remaining notes are on the crystal's structure and ground state.", "r²SCAN puts the magnetic metals Cr, Fe and Co too low in energy beside many of their compounds, so one that has been made can seem unstable, most of all where that element is among its competing phases.", "r²SCAN can give a metal moments that are too large, or that the real one lacks, and can choose the wrong order."], "values": {"unscreened_plasma_energy_of_free_electrons_eV": 3.7, "lowest_plasmon_eV": 20.12, "interband_onset_eV": null, "reflectance_percent": {"450 nm": 52, "550 nm": 56, "633 nm": 50, "650 nm": 50}, "permittivity_at_633_nm": {"ε1": 21, "ε2": 21}, "dip_in_reflectance": {"wavelength_nm": 460, "reflectance_percent": 51}, "interband_ε2": {"0.5 eV": 27, "0.75 eV": 26, "1 eV": 20, "1.25 eV": 14, "1.5 eV": 11, "2 eV": 21, "3 eV": 29, "5 eV": 8.6}, "colour_CIELAB": {"L*": 79, "a*": -4, "b*": 2, "C*": 5}, "sunlight_absorbed_by_an_opaque_piece_percent": 49, "daylight_through_a_10_nm_film_percent": 15, "absorption_of_a_small_sphere_in_water_um2_per_um3": {"400 to 700 nm": 7.3, "700 to 1350 nm": 4.4}, "mean_interband_ε2_from_800_to_2500_nm": 19}, "structure": {"cell": {"a": 5.981}, "sites": [["V", "4a", 0, 0, 0], ["Cr", "4c", 0.25, 0.25, 0.25], ["Ir", "4d", 0.75, 0.75, 0.75], ["Al", "4b", 0.5, 0.5, 0.5]], "relaxed_in": "r²SCAN", "starting_structure": "a calculated one from the Open Quantum Materials Database"}, "ground_state": {"method": "r²SCAN", "program": "dft", "energy_above_hull_meV_per_atom": 48, "magnetic_order": "ferrimagnetic"}, "notes_on_the_results": {"notes": ["The mean ε₁ first rises through zero at 0.69 eV, but with an ε₂ of 27 that is too damped to count as a plasmon. The lowest zero that is sharp, or has little loss, is the plasmon at 20.12 eV.", "Up to 8 eV, the mean ε₂ of the transitions between bands has local peaks of 32 at 2.3 eV and 29 at 3.0 eV. It is already over 1 at 0.3 eV, the lowest energy that is looked at, so no onset is given. A clear window, in which it stays under 1 just above the plasmon, is looked for only where the plasmon lies under 5 eV.", "Between 0.5 and 5 eV, a small sphere of it in water absorbs with its most prominent peak at 1.24 eV, where its cross-section for each volume is 5.7 μm² per μm³ and ε is 7.8 + 15i. By 5 eV that cross-section has risen further, to 62. The sphere's plasmon needs ε₁ near −3.5 and a small ε₂."]}, "run_times": {"this_property": ["r²SCAN single point with independent-particle optics (4 atoms, 16×16×16 k-mesh, 57 bands, k·p interpolation between the k-points, spin-polarised): 68 s on 4 vCPUs (AMD EPYC)."]}}